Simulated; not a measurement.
{"property": "how strain changes a point defect's energies", "host": "fcc Ir", "formula": "Ir", "defect": "Rh on a site of Ir", "symbol": "Rh_Ir", "method": "Plane-wave PAW DFT, in a supercell of 108 sites with 6×6×6 k-points, Methfessel–Paxton smearing of 0.2 eV and the defect's own symmetry, at 0 K and without vibrations, dispersion or spin–orbit coupling. It started on that site and was rattled and relaxed, and no other site was searched. PBEsol relaxed the atoms to 0.005 eV/Å without strain, and to 0.01 at each strain of the series. r²SCAN and RPBE each moved the atoms again, without strain. Each method has its own lattice and elastic constants, and its cutoff's middle is 390 eV in PBEsol, 570 eV in r²SCAN and 390 eV in RPBE. Each relaxed cell was searched for lower electronic states of that symmetry. A strained one starts from the unstrained structure and magnetic order, so another form may come lower under strain. Dipoles come from the stress less the perfect supercell's, averaged over the defect's own symmetry.", "known_error": "On about 4×4×4 k-points the main method (PBEsol, or RPBE in Fe, Co and Ni) missed 63 measured volumes of solutes and vacancies in elemental metals by just over 25% of their mean size on average, with every clear sign right, which narrowly fails a mark that was set beforehand. It was worst in iron and for both vacancies that were checked, whose contractions came out about twice the measured ones. No compound was checked. The series' departures from straight lines depend on the k-mesh, and are unsure.", "definitions": "Strain and stress are positive in tension. The conventional cell's a lies along x and its b in the plane of x and y, and tensors are listed as xx, yy, zz, yz, xz and xy. The elastic dipole is minus the formation energy's slope in the strain, with the atoms' chemical potentials fixed. The relaxation volume is that energy's slope in the pressure, where 1 Å³ is 6.24 meV/GPa. It's the crystal's change of volume at a fixed number of sites. An atom's listed neighbours are only its nearest, and may leave out bonds that are over about a tenth longer. Under biaxial strain the crystal is a film on the named plane with a free face, and under uniaxial stress a bar along the named direction with free sides, both by linear elasticity.", "notes": [], "host_crystal": {"space_group": "Fm-3m", "a_b_c_Å": {"PBEsol": [3.83, 3.83, 3.83], "r²SCAN": [3.845, 3.845, 3.845], "RPBE": [3.886, 3.886, 3.886]}, "volume_per_atom_Å3": {"PBEsol": 14.05, "r²SCAN": 14.21, "RPBE": 14.67}, "bulk_modulus_GPa": {"PBEsol": 387, "r²SCAN": 378, "RPBE": 332}, "elastic_constants_in_PBEsol_GPa": {"C11": 649, "C12": 257, "C44": 286}}, "structure_in_PBEsol": {"point_group_within_0.04_Å": "m-3m", "in_words": "One Rh has 12 Ir at 2.71 Å, and lies on a site of Ir, which in the perfect crystal has 12 neighbours at a mean 2.71 Å.", "nearest_atoms_Å": ["Rh 0.00 0.00 0.00", "Ir 1.92 1.92 0.00", "Ir 1.92 0.00 1.92", "Ir 1.92 0.00 -1.92", "Ir -1.92 1.92 0.00", "Ir -1.92 -1.92 0.00", "Ir 0.00 -1.92 -1.92", "Ir -1.92 0.00 1.92", "Ir 0.00 1.92 1.92", "Ir 0.00 -1.92 1.92", "Ir 1.92 -1.92 0.00", "Ir -1.92 0.00 -1.92", "Ir 0.00 1.92 -1.92"]}, "Bader_charges_and_volumes_in_PBEsol": "Rh +0.10 e and 12.8 Å³", "elastic_dipole_eV": {"PBEsol": [-1.4, -1.4, -1.4, 0.0, 0.0, 0.0], "r²SCAN": [-1.2, -1.2, -1.2, 0.0, 0.0, 0.0], "RPBE": [-0.9, -0.9, -0.9, 0.0, 0.0, 0.0]}, "relaxation_volume_Å3": {"PBEsol": -0.6, "r²SCAN": -0.5, "RPBE": -0.4}, "slopes_of_the_formation_energy": {"meV_per_%_of_biaxial_strain": {"(1 1 1)": {"PBEsol": 21, "r²SCAN": 18, "RPBE": 14}}, "meV_per_%_of_strain_under_uniaxial_stress": {"[1 0 0]": {"PBEsol": 6, "r²SCAN": 5, "RPBE": 4}}}, "agreement_of_the_methods": "Each of the defect's volumes and slopes has 3 methods. Of the 1 that aren't close to zero, they agree on every sign, and their range is a median 33% of the largest size.", "series_in_PBEsol": {"hydrostatic_pressure": {"volume_change_%": [-1.5, 0.0, 1.5], "pressure_GPa": [6.04, 0.0, -5.57], "defect": {"change_in_formation_energy_meV": [-22, 0, 19], "mean_distance_from_Rh_to_its_12_nearest_Ir_Å": [2.695, 2.709, 2.723]}}, "biaxial_strain_on_(1 1 1)": {"strain_%": [-2.0, -1.0, 0.0, 1.0, 2.0], "stress_GPa": [-19.63, -9.21, 0.0, 8.11, 15.22], "volume_change_per_unit_strain": 1.49, "defect": {"change_in_formation_energy_meV": [-56, -24, 0, 18, 29], "mean_distance_from_Rh_to_its_12_nearest_Ir_Å": [2.681, 2.695, 2.709, 2.723, 2.738]}}, "uniaxial_stress_along_[1 0 0]": {"strain_%": [-1.0, 0.0, 1.0], "stress_GPa": [-5.1, 0.0, 4.96], "volume_change_per_unit_strain": 0.43, "defect": {"change_in_formation_energy_meV": [-7, 0, 5], "mean_distance_from_Rh_to_its_12_nearest_Ir_Å": [2.705, 2.709, 2.713]}}}, "run_times": ["PBEsol relaxation, in the DFT code (108 atoms): 38 s on 32 vCPUs (Intel Xeon).", "PBEsol relaxation and search for lower states of the perfect supercell, in the DFT code (108 atoms): 84 s on 32 vCPUs (AMD EPYC).", "PBEsol relaxation and search for lower states, in the DFT code (108 atoms): 260 s on 32 vCPUs (AMD EPYC).", "PBEsol relaxations and searches for lower states under strain of the perfect supercell, in the DFT code, 3 runs (108 atoms): 140 to 717 s each on 32 vCPUs (AMD EPYC).", "PBEsol relaxations and searches for lower states under strain, in the DFT code, 3 runs (108 atoms): 552 to 1,643 s each on 32 vCPUs (AMD EPYC, Intel Xeon).", "r²SCAN relaxation and search for lower states of the perfect supercell, in the DFT code (108 atoms): 157 s on 32 vCPUs (AMD EPYC).", "r²SCAN relaxation and search for lower states, in the DFT code (108 atoms): 771 s on 32 vCPUs (Intel Xeon).", "RPBE relaxation and search for lower states of the perfect supercell, in the DFT code (108 atoms): 80 s on 32 vCPUs (AMD EPYC).", "RPBE relaxation and search for lower states, in the DFT code (108 atoms): 522 s on 32 vCPUs (Intel Xeon)."]}